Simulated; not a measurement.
{"material": "amorphous Hf₂Si₂O₅N₂", "defect": "interstitial B", "method": "These results are calculated by density functional theory, in the hybrid HSE06 unless a key names another functional. The film is modelled by 6 periodic cells, with no surface, which were chosen from 12 for a low energy, a wide gap and few dangling bonds. First the learned potential PET-MAD-S 1.6 quenched them from the melt at about 70 K/ps, with springs to keep hot anions from pairing. r²SCAN then aged each by keeping whichever of over 100 local disturbances lowered it, and r²SCAN+rVV10 relaxed it to zero stress. Plain r²SCAN then relaxed its atoms once more. Each site is a random hollow of a cell. The film only relaxes about the defect, and isn't melted or annealed with it, so an impurity that was there during growth may be bonded otherwise. The search can move the defect by a bond or more, and to another place at each charge. Our plane-wave PAW DFT code relaxed each charge at fixed volume and spin, first in r²SCAN (500 eV) from distorted starts and from the neighbouring charges' structures, and then in HSE06 (450 eV) from the best of those, at Γ. Spin–orbit coupling and zero-point motion are left out. Charged cells have Kumagai and Oba's correction, and vertical levels that of Gake et al., both in our own code, with the film's dielectric constants from perturbation theory in r²SCAN, at Γ in one to three of its cells.", "known_error": "In our tests, mostly on vacancies, H and main-group guests in oxides and nitrides, a site's thermodynamic level in HSE06 moved by 0.05 eV in VASP at the same structures (root mean square), by 0.2 in a cell four times as large, and by 0.2 with 60% more starts, which moved a mean of six sites by 0.1. Most hardly moved, and a few by 1 eV or more. Those starts moved HSE06's vertical levels by 0.4 eV, and formation energies in both HSE06 and r²SCAN by 0.2, apart from two sites in Si₃N₄. Where we compared them, HSE06's gaps of such cells lay from about 1.5 eV under measured ones (SiO₂ and AlN) to about 1 over (Nb₂O₅), so whether a level near an edge is in a real film's gap isn't settled.", "check_against_measurements": "We found no measured level of an identified defect in an amorphous nitride. In HSE06, eleven vertical levels in amorphous oxides were 0.9 eV from measured absorption, photoemission and detrapping energies (root mean square), which misses our bar of 0.6, though an absorption also has the attraction that these leave out. The error in a change was 1.2 eV, against 2.1 for predicting none. HSE06's thermodynamic levels in two silicate glasses failed against redox potentials in melts: under 80% of pairs were in order, and changes were worse than predicting none. A melt compensates each charge and these cells don't, and the errors follow the defect's charge, by about 1 eV for each unit.", "definitions": "A level is the Fermi level at which two relaxed charges are equal in energy, whatever barrier lies between them. A vertical level keeps the atoms of its first charge, and has no attraction between electron and hole. Each method's edges are its own highest filled and lowest empty levels of the same cell with nothing added. They can be tail states, and they and the film's own traps can lie on the miscoordinated atoms that a fast quench leaves. U is the level at which a charge gains an electron less that at which it loses one. It is given only at sites where every carrier is on or beside the defect, and the spin on the B changes in both steps with no bond between anions made or broken, so its mean needn't be the difference of the mean levels. A carrier counts as spread if under about half of it lies in a sphere of 15 atoms' volume. So small a cell can't hold a shallow, hydrogen-like state. A state with no unpaired electron is spin-restricted. Each method has its own state of each charge, which is the lowest that it found, except that one with a spread carrier has to be 0.7 eV lower to count, and one with a carrier trapped elsewhere 0.5 eV. Charges that weren't tried can be lower, as the film itself can trap further carriers. A bond is any contact within 0.45 Å of the covalent radii's sum that no third atom bridges at over 80°. Formation energies have the Fermi level at the method's own valence edge, and exchange atoms with α-rhombohedral B. They leave out what the glass itself gained, where undoing the defect shows a gain. If the B held all the change, its formal valence would be the charge. An atom's spin or share is that in its Voronoi cell.", "charges_tried": ["+3", "+2", "+1"], "site": "1 of 6", "place_angstrom": [1.54, 0.49, 1.81], "the_host_cells_atoms_by_number_of_bonds_in_r2scan": {"Hf": {"5": 2, "6": 12, "7": 4, "8": 2}, "N": {"3": 13, "4": 7}, "O": {"2": 14, "3": 32, "4": 4}, "Si": {"4": 19, "5": 1}}, "structure_before_relaxing_made_from_the_r2scan_host": {"lattice_angstrom": [[10.863, -0.011, -0.057], [-0.015, 11.334, -0.1], [-0.055, -0.101, 10.907]], "positions_angstrom": {"Hf1": [5.56, 5.99, 1.09], "Hf2": [10.49, 3.2, 0.88], "Hf3": [9.52, 10.22, 4.13], "Hf4": [1.74, 9.05, 3.22], "Hf5": [0.62, 1.36, 3.34], "Hf6": [0.44, 8.53, 8.6], "Hf7": [5.23, 2.88, 7.37], "Hf8": [8.93, 10.75, 7.78], "Hf9": [5.59, 2.89, 0.11], "Hf10": [8.07, 7.49, 9.51], "Hf11": [2.62, 6.98, -0.05], "Hf12": [9.38, 11.02, 0.49], "Hf13": [0.85, 6.94, 5.87], "Hf14": [4.26, 0.03, 8.98], "Hf15": [10.67, 5.39, 9.51], "Hf16": [6.47, 11.1, 5.69], "Hf17": [3.27, 2.99, 2.27], "Hf18": [4.59, 8.29, 8.82], "Hf19": [2.56, 3.46, 9.36], "Hf20": [7.2, 9.18, 2.26], "N21": [7.0, 2.75, 9.11], "N22": [5.1, 4.14, 2.03], "N23": [2.23, 5.58, 9.17], "N24": [4.67, 9.85, 10.13], "N25": [9.68, 6.85, 2.06], "N26": [2.04, 5.26, 6.29], "N27": [10.22, 7.36, 10.27], "N28": [6.91, 11.38, 7.78], "N29": [9.02, 3.53, 5.25], "N30": [5.99, 0.71, 10.44], "N31": [1.25, 2.93, 7.61], "N32": [9.37, 4.76, 0.18], "N33": [6.93, 4.03, 6.92], "N34": [4.03, 9.88, 7.51], "N35": [10.29, 5.86, 4.64], "N36": [5.71, 10.43, 1.79], "N37": [9.92, 0.91, 4.51], "N38": [3.99, 7.01, 7.16], "N39": [10.77, 8.49, 4.27], "N40": [1.44, 8.73, 6.78], "O41": [5.97, 8.06, 5.44], "O42": [4.52, 6.98, 10.51], "O43": [7.49, 5.12, 2.25], "O44": [2.63, 1.54, 3.88], "O45": [8.59, 0.45, 9.8], "O46": [7.48, 9.78, 0.13], "O47": [3.98, 4.35, 7.9], "O48": [4.36, 6.35, 4.48], "O49": [6.58, 3.48, 4.19], "O50": [6.21, 7.43, 2.85], "O51": [7.31, 10.29, 3.91], "O52": [8.21, 5.63, 8.79], "O53": [10.8, 1.52, 9.41], "O54": [7.52, 6.92, 0.5], "O55": [7.28, 5.79, 4.95], "O56": [7.12, 2.6, 1.53], "O57": [4.32, 2.18, 9.01], "O58": [5.87, 4.69, 10.51], "O59": [2.36, 0.46, 9.53], "O60": [0.76, 3.68, 10.27], "O61": [2.21, 8.35, 9.6], "O62": [2.5, 11.21, 5.72], "O63": [3.27, 2.7, 5.91], "O64": [0.99, 5.91, 0.66], "O65": [4.84, 1.06, 6.47], "O66": [6.5, 8.06, 8.6], "O67": [8.31, 7.91, 4.08], "O68": [3.19, 10.23, 2.58], "O69": [10.83, 6.69, 7.71], "O70": [9.93, 1.3, 1.49], "O71": [3.46, 3.32, 0.24], "O72": [1.38, 2.49, 1.76], "O73": [0.21, 10.65, 8.16], "O74": [9.12, 9.87, 2.11], "O75": [4.37, 1.33, 1.89], "O76": [9.16, 8.94, 8.51], "O77": [7.44, 1.4, 5.53], "O78": [3.6, 6.52, 1.88], "O79": [3.47, 8.83, 5.09], "O80": [0.75, 3.29, 4.92], "O81": [4.76, 11.59, 4.2], "O82": [8.56, 10.22, 5.97], "O83": [10.22, 3.71, 2.81], "O84": [2.68, 4.52, 3.42], "O85": [9.56, 3.7, 8.35], "O86": [0.22, 10.55, 10.66], "O87": [1.2, 8.28, 1.44], "O88": [1.98, 7.05, 3.89], "O89": [0.59, 10.74, 3.11], "O90": [9.6, 1.49, 7.09], "Si91": [9.81, 7.2, 3.74], "Si92": [3.15, 6.04, 3.4], "Si93": [1.84, 3.57, 6.14], "Si94": [4.4, 7.53, 5.61], "Si95": [0.8, 0.15, 9.53], "Si96": [2.78, 9.71, 6.39], "Si97": [9.0, 1.84, 5.51], "Si98": [4.45, 11.24, 2.57], "Si99": [10.89, 7.21, 0.93], "Si100": [6.84, 7.2, 4.36], "Si101": [6.62, 3.7, 2.58], "Si102": [10.59, 2.44, 8.05], "Si103": [8.58, 5.79, 1.21], "Si104": [3.05, 5.69, 7.61], "Si105": [5.96, 10.59, 0.13], "Si106": [7.14, 1.05, 9.25], "Si107": [7.87, 4.06, 8.36], "Si108": [10.3, 4.21, 4.35], "Si109": [3.53, 1.07, 5.26], "Si110": [7.45, 4.24, 5.35], "B111": [1.54, 0.49, 1.81]}}, "gap_in_hse06_ev": 4.63, "gap_in_r2scan_ev": 3.72, "levels": [{"charges": "+3/+2", "above_valence_edge_in_hse06_ev": 2.8, "below_conduction_edge_in_hse06_ev": 1.83, "above_valence_edge_in_r2scan_ev": 2.08, "notes_on_hse06": ["Here a carrier lies mainly on the film's atoms beyond the defect's first neighbours at charge +2, in a trap that the film has anyway or that the defect made."]}, {"charges": "+2/+1", "above_valence_edge_in_hse06_ev": 2.4, "below_conduction_edge_in_hse06_ev": 2.23, "above_valence_edge_in_r2scan_ev": 1.84, "notes_on_hse06": ["Here a carrier lies mainly on the film's atoms beyond the defect's first neighbours at charge +2, in a trap that the film has anyway or that the defect made."]}, {"charges": "+3/+1", "above_valence_edge_in_hse06_ev": 2.6, "below_conduction_edge_in_hse06_ev": 2.03, "above_valence_edge_in_r2scan_ev": 1.96}], "states_in_hse06": [{"charge": "+3", "unpaired_electrons": 0, "lowest_of_the_charges_tried_at_fermi_levels": "below 2.60 eV", "formation_energy_in_r2scan_ev": -4.23, "correction_included_in_hse06_ev": 1.24, "bonds_of_the_added_B": "O at 1.34, O at 1.36, O at 1.44 Å", "unpaired_electrons_tried_in_either_method": [0], "starts": {"HSE06": 1, "r²SCAN": 14}, "largest_force_ev_per_angstrom": 0.041, "relaxed_positions_of_atoms_that_moved_over_0.15_angstrom": {"Hf3": [9.28, 10.24, 4.23], "Hf5": [0.65, 1.69, 3.51], "Hf8": [8.88, 10.73, 7.98], "Hf9": [5.49, 3.02, -0.1], "Hf12": [8.11, 11.88, 1.0], "Hf14": [4.24, 0.07, 8.76], "N22": [5.31, 3.89, 1.86], "N24": [4.55, 10.03, 10.06], "N28": [6.81, 11.39, 7.94], "N30": [6.22, 0.83, 10.75], "N39": [10.73, 8.67, 4.08], "O45": [8.59, 0.53, 9.96], "O46": [7.29, 9.79, 0.17], "O51": [7.15, 10.18, 4.04], "O56": [7.6, 2.31, 1.93], "O59": [2.36, 0.7, 9.28], "O68": [3.25, 10.14, 2.68], "O70": [10.14, 1.16, 1.34], "O73": [0.13, 10.56, 8.55], "O74": [8.81, 10.35, 2.18], "O75": [4.23, 1.25, 1.93], "O78": [3.66, 6.35, 1.87], "O82": [8.48, 10.31, 6.11], "O83": [10.33, 3.55, 2.87], "O86": [0.73, 10.98, 11.02], "O89": [0.67, 11.05, 2.51], "Si95": [0.87, 0.28, 9.64], "Si101": [6.79, 3.57, 2.61], "Si105": [5.81, 10.62, 0.14], "B111": [0.28, 0.14, 1.39]}}, {"charge": "+2", "unpaired_electrons": 1, "carriers": "some trapped elsewhere in the film", "formation_energy_in_r2scan_ev": -2.15, "correction_included_in_hse06_ev": 0.64, "bonds_of_the_added_B": "O at 1.34, O at 1.36, O at 1.41 Å", "atoms_with_most_spin": [{"atom": "Hf12", "spin": 0.35, "from_the_added_atom_angstrom": 3.1, "bonds": "O at 1.98, O at 2.12, O at 2.13, O at 2.21, N at 2.23 Å"}, {"atom": "Hf2", "spin": 0.29, "from_the_added_atom_angstrom": 3.3, "bonds": "O at 2.01, N at 2.03, O at 2.10, O at 2.14, O at 2.19, O at 2.66 Å"}], "unpaired_electrons_tried_in_either_method": [1], "starts": {"HSE06": 2, "r²SCAN": 29}, "largest_force_ev_per_angstrom": 0.013, "relaxed_positions_of_atoms_that_moved_over_0.15_angstrom": {"Hf3": [9.29, 10.25, 4.18], "Hf5": [0.63, 1.67, 3.47], "Hf8": [8.89, 10.72, 7.95], "Hf9": [5.49, 2.96, -0.07], "Hf10": [7.98, 7.6, 9.57], "Hf12": [8.22, 12.11, 1.04], "Hf14": [4.26, 0.04, 8.69], "N22": [5.31, 3.89, 1.89], "N24": [4.64, 10.04, 9.98], "N28": [6.81, 11.4, 7.93], "N30": [6.33, 0.8, 10.79], "N39": [10.76, 8.66, 4.1], "O42": [4.57, 7.09, 10.6], "O43": [7.59, 4.98, 2.29], "O46": [7.26, 9.51, 0.05], "O49": [6.47, 3.62, 4.33], "O51": [7.17, 10.2, 4.0], "O55": [7.4, 5.88, 4.99], "O56": [7.5, 2.25, 2.24], "O59": [2.38, 0.62, 9.27], "O68": [3.29, 10.11, 2.64], "O70": [10.3, 1.08, 1.48], "O73": [0.12, 10.54, 8.58], "O74": [8.84, 10.39, 2.12], "O76": [9.1, 8.83, 8.38], "O78": [3.65, 6.34, 1.86], "O82": [8.49, 10.34, 6.07], "O83": [10.3, 3.51, 2.85], "O84": [2.82, 4.43, 3.46], "O86": [0.78, 10.91, 11.06], "O89": [0.75, 10.93, 2.58], "Si95": [0.89, 0.24, 9.67], "Si101": [6.73, 3.59, 2.72], "B111": [0.37, 0.03, 1.45]}}, {"charge": "+1", "unpaired_electrons": 0, "carriers": "on or beside the defect", "lowest_of_the_charges_tried_at_fermi_levels": "above 2.60 eV", "formation_energy_in_r2scan_ev": -0.31, "correction_included_in_hse06_ev": 0.14, "bonds_of_the_added_B": "O at 1.31, O at 1.43, Si at 1.97 Å", "unpaired_electrons_tried_in_either_method": [0, 2], "starts": {"HSE06": 1, "r²SCAN": 29}, "largest_force_ev_per_angstrom": 0.023, "relaxed_positions_of_atoms_that_moved_over_0.15_angstrom": {"Hf2": [10.87, 3.69, 0.99], "Hf5": [0.82, 1.17, 3.41], "Hf6": [0.48, 8.37, 8.69], "Hf8": [9.17, 10.82, 7.96], "Hf9": [5.5, 2.96, -0.1], "Hf11": [2.6, 6.8, -0.01], "Hf12": [8.33, 12.05, 1.1], "Hf14": [4.15, 0.07, 8.75], "Hf15": [10.56, 5.27, 9.27], "Hf16": [6.65, 11.05, 5.75], "Hf17": [3.4, 2.91, 2.31], "Hf18": [4.45, 8.31, 8.94], "Hf19": [2.52, 3.34, 9.26], "N22": [5.3, 3.87, 1.83], "N24": [4.63, 10.09, 10.04], "N27": [10.36, 7.17, 10.22], "N28": [7.14, 11.38, 7.89], "N29": [8.92, 3.58, 5.06], "N30": [6.37, 0.79, 10.78], "N31": [1.27, 3.02, 7.46], "N34": [3.87, 9.79, 7.54], "N37": [9.72, 1.02, 3.97], "N39": [10.74, 8.43, 4.1], "N40": [1.22, 8.87, 6.8], "O44": [2.77, 1.52, 3.98], "O45": [8.7, 0.45, 10.03], "O46": [7.27, 9.51, 0.07], "O49": [6.42, 3.6, 4.23], "O53": [10.62, 1.23, 8.7], "O56": [7.55, 2.33, 2.06], "O58": [5.78, 4.73, 10.39], "O59": [2.31, 0.82, 9.3], "O60": [0.67, 3.48, 10.04], "O61": [2.31, 8.2, 9.63], "O62": [2.55, 11.32, 5.92], "O64": [1.01, 5.66, 0.9], "O65": [4.91, 0.98, 6.62], "O66": [6.37, 7.95, 8.63], "O68": [3.31, 10.08, 2.65], "O70": [10.17, 1.62, 1.02], "O72": [1.48, 2.59, 1.97], "O73": [0.25, 10.32, 9.17], "O74": [8.95, 10.34, 2.05], "O75": [4.33, 1.19, 1.95], "O78": [3.67, 6.27, 1.92], "O79": [3.29, 8.8, 5.15], "O82": [8.79, 10.4, 6.04], "O83": [10.17, 4.06, 2.78], "O84": [2.99, 4.4, 3.61], "O85": [9.53, 3.66, 8.11], "O86": [0.82, 11.25, 12.51], "O87": [1.25, 8.1, 1.39], "O89": [0.83, 10.65, 4.01], "O90": [9.73, 1.56, 6.58], "Si93": [1.93, 3.64, 6.02], "Si95": [0.81, 0.43, 9.74], "Si96": [2.62, 9.74, 6.42], "Si97": [8.93, 1.87, 5.16], "Si99": [10.91, 7.04, 0.92], "Si101": [6.74, 3.59, 2.64], "Si102": [10.59, 2.45, 7.64], "Si106": [7.3, 1.06, 9.35], "B111": [0.38, 0.75, 0.74]}}]}